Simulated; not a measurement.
{"formula": "Sc3Pt4Ga4", "space_group": "Immm", "property": "optical response and colour of a metal", "method": {"name": "r²SCAN", "program": "dft", "known_error": "In our tests on 21 metals, its reflectance near 633 nm missed the measured one by 4 percentage points in the median, but by 19 to 28 in copper, TiN and AuAl₂, and in an earlier test by 38 in VN."}, "notes": ["The spectrum is that of independent particles, without local fields or spin–orbit coupling. The free electrons' damping isn't calculated, but taken as 0.1 eV. The transitions between bands are smeared by 0.1 eV, and their lifetimes, which would smooth peaks and dips, are left out.", "A reflectance is a flat surface's at normal incidence, and the colour is that of its mirror reflection in daylight. They and ε are means over polarisations. The film is free-standing and has that mean ε, and the sunlight is AM1.5G. The sphere is far smaller than the wavelength, and a value for a range is a mean over photon energy.", "The lowest plasmon is taken as the first energy at which ε₁ rises through zero with an ε₂ under 2, or under 5 if that zero is sharp. The strongest peak of energy loss can lie far higher. Over 8 eV ε₁ often grazes zero, so the plasmon can be many eV wide, and another zero could have counted. Its energy hasn't been tested against measurement."], "structure": {"cell": {"a": 3.611, "b": 7.374, "c": 14.453}, "sites": [["Sc", "2a", 0, 0, 0], ["Sc", "4j", 0.5, 0, 0.3858], ["Pt", "4h", 0, 0.1997, 0.5], ["Pt", "4i", 0, 0, 0.2282], ["Ga", "8l", 0, 0.2944, 0.3321]], "relaxed_in": "r²SCAN", "starting_structure": "a calculated one from the Alexandria database"}, "values": {"unscreened_plasma_energy_of_free_electrons_eV": 3.96, "least_unscreened_plasma_energy_over_polarisations_eV": 3.1, "polarisation_of_plasmon_and_onset": "along a", "lowest_plasmon_eV": 13.31, "interband_onset_eV": null, "reflectance_percent": {"450 nm": 52, "550 nm": 54, "633 nm": 52, "650 nm": 53}, "permittivity_at_633_nm": {"ε1": -0.92, "ε2": 17}, "interband_ε2": {"0.5 eV": 94, "0.75 eV": 64, "1 eV": 34, "1.25 eV": 28, "1.5 eV": 24, "2 eV": 17, "3 eV": 13, "5 eV": 7.5}, "plasmonic_quality_−ε1/ε2_at_633_nm": 0.05, "colour_CIELAB": {"L*": 78, "a*": -1, "b*": 1, "C*": 2}, "sunlight_absorbed_by_an_opaque_piece_percent": 39, "daylight_through_a_10_nm_film_percent": 25, "width_of_hyperbolic_range_eV": 0.0, "absorption_of_a_small_sphere_in_water_um2_per_um3": {"400 to 700 nm": 17, "700 to 1350 nm": 5.3}, "mean_interband_ε2_from_800_to_2500_nm": 45}, "ground_state": {"method": "r²SCAN", "program": "dft", "energy_above_hull_meV_per_atom": 93, "magnetic_order": "none"}, "notes_on_the_results": {"notes": ["The free electrons' plasma energy is 3.96 eV (5.1 along a, 3.1 along b and 3.4 along c). The plasmon is given for light polarised along a, where the crystal conducts best. With the transitions between bands, the lowest plasmon lies at 13.31 eV, where that polarisation's ε₁ rises through zero and ε₂, with the free electrons' part, is 1.4.", "For light polarised along a, the ε₂ of the transitions between bands is already over 1 at 0.3 eV, the lowest energy that is looked at, so no onset is given. A clear window, in which it stays under 1 just above the plasmon, is looked for only where the plasmon lies under 5 eV.", "At 633 nm, by axis, ε is −1.1 + 15i along a, 1.7 + 18i along b and −3.4 + 18i along c. Depending on the polarisation, it reflects 50% along a, 51% along b and 56% along c, a contrast of 6 points.", "The absorption of a small sphere of it in water has no strong, clear peak between 0.5 and 5 eV, but rises to 68 μm² per μm³ by 5 eV. The sphere's plasmon needs ε₁ near −3.5 and a small ε₂.", "From 3.77 eV to 4.17 eV, ε₁ is negative for one polarisation and positive for another, and that is the widest of several such stretches. But to count as hyperbolic it has to be larger in size than ε₂ in both, and no such range is 0.05 eV wide. Within that stretch it comes nearest at 4.02 eV, where ε is −0.83 + 9.2i along a, −0.60 + 11i along b and 0.91 + 10i along c."]}, "run_times": {"this_property": ["r²SCAN single point with independent-particle optics (11 atoms, 288 k-points, 144-point k-mesh for the optics, 173 bands, k·p interpolation between the k-points): 1.9 min on 4 vCPUs (AMD EPYC)."]}}